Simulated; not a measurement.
{"series": "Ions by the loss of L from RhHL (L neutral), in the gas", "what_changes": "the ligand L", "about": "These values are gathered from the members' own records, and the series may have further members that aren't given here. A pair of members is compared in the methods that have both. The methods disagree on it if two put it in opposite orders, each by more than any stated margin, and it's otherwise too close to tell if one is within that margin. Signs are counted likewise. A percentage is null where the mean size is within the margin. Agreement between methods doesn't show that they're right.", "quantities": [{"quantity": "the threshold at 0 K of dissociative ionisation, in eV", "methods_and_checks": ["A threshold is the least energy that an electron has to bring for the parts at rest, with no barrier or resonance calculated, and a negative one means that the step gives out energy. Single points in PySCF, in a triple-zeta basis with diffuse functions (quadruple zeta for CCSD(T)), on ωB97X-D3(BJ) structures, with a shared spin–orbit shift and, unless the value is vertical, zero-point energy. A member may never have been made. Each ion has the lowest form that any start reached. Other isomers weren't searched for, and may lie lower. The check that follows covers only the members that are marked as within it. On 16 measured thresholds of dissociative ionisation (of halomethanes, three hydrides and three carbonyls), ωB97M-V is off by a mean of 0.25 eV (2.1%), which passes the limit of 3% that was set beforehand, as do its trends."], "members": [{"member": "e⁻ + RhH(chd) → RhH⁺ + chd + 2 e⁻ (L = chd, 1,3-cyclohexadiene)", "note": "ωB97M-V is 0.51 eV from CCSD(T) for this value, so the main value is unsure. CCSD(T) is unsure, since its triples move it by 0.72 eV for this value.", "ωB97M-V": 10.22, "PBE0-D3(BJ)": 10.6, "r²SCAN-D4": 11.04, "B2GP-PLYP-D3(BJ)": 10.95, "CCSD(T)": 10.73}, {"member": "e⁻ + RhH(CO) → RhH⁺ + CO + 2 e⁻ (L = CO, carbonyl)", "note": "ωB97M-V is 0.46 eV from CCSD(T) for this value, so the main value is unsure. CCSD(T) is unsure, since its triples move it by 0.63 eV for this value.", "ωB97M-V": 10.06, "PBE0-D3(BJ)": 10.63, "r²SCAN-D4": 11.08, "B2GP-PLYP-D3(BJ)": 10.79, "CCSD(T)": 10.52}, {"member": "e⁻ + RhH(PF3) → RhH⁺ + PF3 + 2 e⁻ (L = PF3, trifluorophosphine)", "note": "ωB97M-V is 0.46 eV from CCSD(T) for this value, so the main value is unsure.", "ωB97M-V": 10.17, "PBE0-D3(BJ)": 10.57, "r²SCAN-D4": 10.96, "B2GP-PLYP-D3(BJ)": 10.82, "CCSD(T)": 10.63}], "agreement": {"margin": 0.05, "all methods": {"on_each_member's_sign": {"agree": 3, "disagree": 0}, "on_each_pair's_order": {"agree": 0, "disagree": 1, "too_close_to_tell": 2}}, "PBE0-D3(BJ) against ωB97M-V": {"on_each_member's_sign": {"agree": 3, "disagree": 0}, "on_each_pair's_order": {"agree": 0, "disagree": 1, "too_close_to_tell": 2}, "mean_difference": 0.45, "mean_absolute_difference_as_percent_of_the_mean_size": 4.4, "mean_absolute_difference_in_changes_between_members_as_percent_of_their_mean_size": 118.8}, "r²SCAN-D4 against ωB97M-V": {"on_each_member's_sign": {"agree": 3, "disagree": 0}, "on_each_pair's_order": {"agree": 0, "disagree": 1, "too_close_to_tell": 2}, "mean_difference": 0.877, "mean_absolute_difference_as_percent_of_the_mean_size": 8.6, "mean_absolute_difference_in_changes_between_members_as_percent_of_their_mean_size": 143.7}, "B2GP-PLYP-D3(BJ) against ωB97M-V": {"on_each_member's_sign": {"agree": 3, "disagree": 0}, "on_each_pair's_order": {"agree": 1, "disagree": 0, "too_close_to_tell": 2}, "mean_difference": 0.703, "mean_absolute_difference_as_percent_of_the_mean_size": 6.9, "mean_absolute_difference_in_changes_between_members_as_percent_of_their_mean_size": 50.0}, "CCSD(T) against ωB97M-V": {"on_each_member's_sign": {"agree": 3, "disagree": 0}, "on_each_pair's_order": {"agree": 2, "disagree": 0, "too_close_to_tell": 1}, "mean_difference": 0.477, "mean_absolute_difference_as_percent_of_the_mean_size": 4.7, "mean_absolute_difference_in_changes_between_members_as_percent_of_their_mean_size": 31.3}}}, {"quantity": "the threshold at 0 K of dissociative attachment, with the electron on what remains, in eV", "methods_and_checks": ["A threshold is the least energy that an electron has to bring for the parts at rest, with no barrier or resonance calculated, and a negative one means that the step gives out energy. Single points in PySCF, in a triple-zeta basis with diffuse functions (quadruple zeta for CCSD(T)), on ωB97X-D3(BJ) structures, with a shared spin–orbit shift and, unless the value is vertical, zero-point energy. A member may never have been made. Each ion has the lowest form that any start reached. Other isomers weren't searched for, and may lie lower. Thresholds of attachment aren't checked against measurements."], "members": [{"member": "e⁻ + RhH(chd) → RhH⁻ + chd (L = chd, 1,3-cyclohexadiene)", "note": "In the reference determinant of CCSD(T), RhH⁻ is a mixture of spins (⟨S²⟩ is 1.13, against 0.75 for a pure doublet), which makes CCSD(T) and B2GP-PLYP-D3(BJ) less sure.", "ωB97M-V": 1.18, "PBE0-D3(BJ)": 1.27, "r²SCAN-D4": 1.43, "B2GP-PLYP-D3(BJ)": 1.86, "CCSD(T)": 1.4}, {"member": "e⁻ + RhH(CO) → RhH⁻ + CO (L = CO, carbonyl)", "note": "In the reference determinant of CCSD(T), RhH⁻ is a mixture of spins (⟨S²⟩ is 1.13, against 0.75 for a pure doublet), which makes CCSD(T) and B2GP-PLYP-D3(BJ) less sure.", "ωB97M-V": 1.02, "PBE0-D3(BJ)": 1.3, "r²SCAN-D4": 1.47, "B2GP-PLYP-D3(BJ)": 1.69, "CCSD(T)": 1.19}, {"member": "e⁻ + RhH(PF3) → RhH⁻ + PF3 (L = PF3, trifluorophosphine)", "note": "In the reference determinant of CCSD(T), RhH⁻ is a mixture of spins (⟨S²⟩ is 1.13, against 0.75 for a pure doublet), which makes CCSD(T) and B2GP-PLYP-D3(BJ) less sure.", "ωB97M-V": 1.13, "PBE0-D3(BJ)": 1.24, "r²SCAN-D4": 1.35, "B2GP-PLYP-D3(BJ)": 1.72, "CCSD(T)": 1.3}], "agreement": {"margin": 0.05, "all methods": {"on_each_member's_sign": {"agree": 3, "disagree": 0}, "on_each_pair's_order": {"agree": 0, "disagree": 1, "too_close_to_tell": 2}}, "PBE0-D3(BJ) against ωB97M-V": {"on_each_member's_sign": {"agree": 3, "disagree": 0}, "on_each_pair's_order": {"agree": 0, "disagree": 1, "too_close_to_tell": 2}, "mean_difference": 0.16, "mean_absolute_difference_as_percent_of_the_mean_size": 14.4, "mean_absolute_difference_in_changes_between_members_as_percent_of_their_mean_size": 118.8}, "r²SCAN-D4 against ωB97M-V": {"on_each_member's_sign": {"agree": 3, "disagree": 0}, "on_each_pair's_order": {"agree": 0, "disagree": 1, "too_close_to_tell": 2}, "mean_difference": 0.307, "mean_absolute_difference_as_percent_of_the_mean_size": 27.6, "mean_absolute_difference_in_changes_between_members_as_percent_of_their_mean_size": 143.7}, "B2GP-PLYP-D3(BJ) against ωB97M-V": {"on_each_member's_sign": {"agree": 3, "disagree": 0}, "on_each_pair's_order": {"agree": 1, "disagree": 0, "too_close_to_tell": 2}, "mean_difference": 0.647, "mean_absolute_difference_as_percent_of_the_mean_size": 58.3, "mean_absolute_difference_in_changes_between_members_as_percent_of_their_mean_size": 56.3}, "CCSD(T) against ωB97M-V": {"on_each_member's_sign": {"agree": 3, "disagree": 0}, "on_each_pair's_order": {"agree": 2, "disagree": 0, "too_close_to_tell": 1}, "mean_difference": 0.187, "mean_absolute_difference_as_percent_of_the_mean_size": 16.8, "mean_absolute_difference_in_changes_between_members_as_percent_of_their_mean_size": 31.3}}}]}